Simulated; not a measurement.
{"formula": "Ta4Mn3Ru", "space_group": "Pmmm", "property": "orbital make-up of the electronic states", "method": {"name": "r²SCAN, with Löwdin's projections of the states", "program": "our DFT code", "known_error": "In our tests on 61 crystals, our DFT code and VASP agreed within 0.05 eV on a centre and 1 point on a share nine times in ten, but another choice of orbitals often changes a share by 10 to 60% of itself, and typically moves a centre by 0.1 eV, or by 0.3 for an early metal's d and 0.7 for a metal's p."}, "notes": ["Our DFT code projects the states on free atoms' orbitals, made orthogonal by Löwdin's method, and our own script averages over energy, so counts and shares are approximate.", "A shell's centre is the mean energy of the middle 80% of its filled states, over all its element's atoms, and its marks are the means around their 10% and 90% points. Its count includes its share of the bonds, so a formally empty shell has one too.", "Energies are from the Fermi level, and states are counted down to −12 eV, or −17 for Ta 5d. A shell may have gaps between its marks, so its centre is a mean and needn't be a level. Weight in a distant band can pull a mark far out, and the centre too.", "Densities of states are of both spins, and are converged to about 5%, except beside narrow peaks and in dips. Those at the Fermi level are averaged over about 0.1 eV, so beside a steep edge they take in its tail.", "The rest of the states lies in shells that aren't named, such as most elements' outer s, or in no orbital, as between the atoms. Most metals' empty p shells aren't projected on, so their neighbours' counts and shares take in part of that weight.", "These states are calculated without spin–orbit coupling, which would split Ta 5d."], "structure": {"cell": {"a": 3.074, "b": 4.36, "c": 8.674}, "sites": [["Ta", "1a", 0, 0, 0], ["Ta", "1c", 0, 0, 0.5], ["Ta", "2r", 0, 0.5, 0.2406], ["Mn", "1f", 0.5, 0.5, 0], ["Mn", "2s", 0.5, 0, 0.25], ["Ru", "1h", 0.5, 0.5, 0.5]], "relaxed_in": "r²SCAN", "starting_structure": "a calculated one from the Alexandria database"}, "values": {"filled_shells": {"Ta 5d": {"electrons_per_atom": 3.9, "centre_eV": -3.32, "lower_mark_eV": -5.3, "upper_mark_eV": -1.5}, "Mn 3d": {"electrons_per_atom": 6.0, "centre_eV": -2.27, "lower_mark_eV": -4.1, "upper_mark_eV": -1.2}, "Ru 4d": {"electrons_per_atom": 7.3, "centre_eV": -3.92, "lower_mark_eV": -5.6, "upper_mark_eV": -2.0}}, "states_at_the_fermi_level_per_eV_per_atom": 0.26, "mean_states_per_eV_per_atom_in_ranges_from_the_fermi_level": {"−1.5 to 0 eV": 0.48, "−0.3 to 0 eV": 0.23, "0 to 0.3 eV": 0.33, "0 to 1.5 eV": 1.4}, "shares_at_the_fermi_level_percent": {"Ta 5d": 45, "Mn 3d": 33, "Ru 4d": 10, "the rest": 11}, "states_at_the_fermi_level_per_eV_per_atom_of_its_element": {"Ta 5d": 0.23, "Mn 3d": 0.23, "Ru 4d": 0.2}}, "ground_state": {"method": "r²SCAN", "program": "our DFT code", "energy_above_hull_meV_per_atom": 8, "magnetic_order": "none"}, "notes_on_the_results": {"notes": ["Within 1.5 eV of the Fermi level the density of states, per eV and atom and averaged over about 0.1 eV, is highest (2.27) at +0.75 eV. Within 1.5 eV of the Fermi level it is lowest (0.22) at −0.30 eV."]}, "run_times": {"this_property": ["Our DFT code, r²SCAN single point with density of states (8 atoms, 384 k-points, 2,520-point k-mesh for the density of states): 22 s on 16 vCPUs (AMD EPYC)."]}}